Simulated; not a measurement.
{"formula": "Ca2P2O7", "space_group": "P2_1/c", "property": "Seebeck coefficient against doping and temperature", "of": {"carriers": "holes"}, "method": {"name": "Boltzmann equation at a constant relaxation time, on r²SCAN's bands with spin–orbit coupling", "program": "The DFT code and BoltzTraP2 26.3.1", "known_error": "In our only tests with gaps over 1 eV in r²SCAN, on three oxides and TiCoSb, whose gaps reach 2.2 eV, it fell short of all 14 measured coefficients, typically by a third. Our checks add no k-points between the lines that a note describes, so a value can occasionally be off by several times what they show, above all where many bands cross near an edge, as in a supercell."}, "notes": ["Each mass is that of one parabolic band with as many holes and the same conductivity or Seebeck coefficient.", "The values without an axis are for grains of all orientations side by side. In so low a symmetry the axes are the conductivity's principal ones, which are found anew at each doping and temperature.", "While one sign of carrier conducts, the coefficient depends on how the relaxation time changes with energy, and not on its length. The second set of values has scattering in proportion to the density of states, which in doped crystals missed measurements by more, nearly always falling short, and sometimes had the wrong sign.", "Doping only moves the Fermi level in the static crystal's bands, which is crude at 10²¹ per cm³. Phonon drag and polarons are left out, and whether the crystal can be so doped or so heated isn't calculated.", "The remaining notes are on the crystal's structure and ground state.", "A real form can lie above another if it is made at high pressure or temperature. DFT can also misrank two forms, as r²SCAN puts rutile above anatase, and hcp Co above bcc.", "The gap in r²SCAN is typically 20 to 30% too narrow, by our tests."], "caution": "Some of these results are doubtful; see the notes after them.", "values": {"net_doping_per_cm3": [1e+18, 1e+19, 1e+20, 1e+21], "seebeck_coefficient_microvolt_per_K": {"300 K": [768, 570, 371, 169], "600 K": [812, 614, 415, 215], "900 K": [843, 645, 446, 248]}, "seebeck_coefficient_with_scattering_by_density_of_states_microvolt_per_K": {"300 K": [759, 560, 361, 158], "600 K": [806, 608, 410, 210], "900 K": [841, 643, 444, 246]}, "seebeck_coefficient_by_axis_microvolt_per_K": {"best conducting": {"300 K": [762, 564, 364, 160], "600 K": [794, 595, 396, 194], "900 K": [817, 618, 420, 219]}, "second": {"300 K": [786, 587, 389, 190], "600 K": [840, 641, 443, 244], "900 K": [870, 672, 473, 274]}, "third": {"300 K": [null, null, null, 159], "600 K": [null, 624, 426, 231], "900 K": [null, null, null, null]}}, "conductivity_over_relaxation_time_1e18_per_ohm_m_s": {"300 K": [0.0025, 0.025, 0.25, 2.3], "600 K": [0.0018, 0.018, 0.17, 1.6], "900 K": [0.0014, 0.014, 0.14, 1.3]}, "conductivity_over_relaxation_time_by_axis_1e18_per_ohm_m_s": {"best conducting": {"300 K": [0.0046, 0.046, 0.46, 4.3], "600 K": [0.003, 0.03, 0.3, 2.7], "900 K": [0.0021, 0.021, 0.21, 1.9]}, "second": {"300 K": [0.0021, 0.021, 0.21, 2.1], "600 K": [0.0018, 0.018, 0.18, 1.8], "900 K": [0.0016, 0.016, 0.16, 1.6]}, "third": {"300 K": [null, null, null, 0.57], "600 K": [null, 0.0045, 0.044, 0.41], "900 K": [null, null, null, null]}}, "fermi_level_below_the_valence_band_top_eV": {"300 K": [-0.18, -0.12, -0.06, 0.0], "600 K": [-0.41, -0.29, -0.17, -0.04], "900 K": [-0.65, -0.47, -0.29, -0.1]}, "conductivity_mass_in_electron_masses": {"300 K": [11, 11, 11, 12], "600 K": [16, 16, 16, 17], "900 K": [21, 21, 21, 22]}, "seebeck_mass_in_electron_masses": {"300 K": [8.4, 8.4, 8.3, 7.3], "600 K": [5.9, 5.9, 5.8, 5.5], "900 K": [5.0, 5.0, 5.0, 4.8]}, "highest_power_factor_over_relaxation_time_1e10_W_per_m_K2_s": {"300 K": 6.7, "600 K": 7.6, "900 K": 7.9}, "doping_at_that_power_factor_per_cm3": {"300 K": 8e+20, "600 K": 1e+21, "900 K": 1e+21}, "seebeck_coefficient_at_that_power_factor_microvolt_per_K": {"300 K": 189, "600 K": 215, "900 K": 248}, "gap_of_these_bands_eV": 6.32}, "structure": {"cell": {"a": 5.332, "b": 8.487, "c": 13.751, "beta": 112.95}, "sites": [["Ca", "4e", 0.0204, 0.1859, 0.2643], ["Ca", "4e", 0.3514, 0.1123, 0.5904], ["P", "4e", 0.2996, 0.7353, 0.027], ["P", "4e", 0.4062, 0.5119, 0.6807], ["O", "4e", 0.0746, 0.6579, 0.0522], ["O", "4e", 0.2471, 0.7411, 0.911], ["O", "4e", 0.2503, 0.5994, 0.7358], ["O", "4e", 0.2874, 0.0313, 0.7571], ["O", "4e", 0.3104, 0.1567, 0.163], ["O", "4e", 0.3336, 0.5855, 0.5653], ["O", "4e", 0.432, 0.1456, 0.4153]], "relaxed_in": "r²SCAN", "starting_structure": "a calculated one from the Materials Project"}, "ground_state": {"method": "r²SCAN", "program": "dft", "energy_above_hull_meV_per_atom": 6, "magnetic_order": "none"}, "notes_on_the_results": {"notes": ["The holes are so heavy that they may hop rather than move in bands, which the calculation assumes.", "The bands have a gap of 6.32 eV, against a gap of 6.32 eV without spin–orbit coupling.", "The sums count the calculated bands' states within 1.2 eV of the band edges, with BoltzTraP2's limit on the Fermi function's argument (fd._FD_XMAX) set to 60. For the second set, our script finds the mean squared velocity at each energy in bins of 0.005 meV, on up to eight randomly shifted k-meshes.", "BoltzTraP2 interpolated the bands from 982 k-points that symmetry leaves distinct, and misses further points near the edges by about 1 meV. The crystal's lattice planes lie up to 12.7 Å apart, so each k-point near a band edge was put on a line of 16 across the zone, at right angles to those planes. As a check, the sums were repeated with lines of half as many, and with a Fourier series that is smoother from one line to the next, each time with other random shifts. That changes the given tables of Seebeck coefficients and conductivities by 5% or less, with a coefficient's size taken as at least 86 μV/K and at most 500. Any that it changes by over 5%, or doesn't give, is null, as is an axis's coefficient wherever its conductivity is. So is any mass or power factor that rests on one, or itself changes by over 10%, or whose best doping isn't settled.", "The highest power factor is sought among the dopings of 10¹⁷ to 10²¹ per cm³ that give the coefficient the carriers' own sign, and leave the Fermi level within 0.5 eV of the gap. At 600 and 900 K it is still rising at one of those limits.", "The remaining notes are on the crystal's structure and ground state.", "The crystal lies 6 meV per atom above another structure of this formula, in space group P4_1."]}, "run_times": {"this_property": ["r²SCAN+SOC single point with band energies, 3 runs (44 atoms, 24 k-points): from 91 s (bands at 26 k-points) to 3.1 min (bands at 63 k-points) on 16 vCPUs (Intel Xeon), summing to 7.2 min.", "r²SCAN+SOC single point with band energies, 7 runs (44 atoms, 24 k-points): from 4.4 min to 8.6 min (both of those: bands at 125 k-points) on 16 vCPUs (Intel Xeon), summing to 40 min.", "BoltzTraP2, band interpolation and Boltzmann transport, 3 runs (44 atoms, 29 bands): from 24 s (494 irreducible k-points) to 42 s (982 irreducible k-points) on 4 vCPUs (AMD EPYC), summing to 98 s.", "Together these used 13 vCPU-hours."]}}